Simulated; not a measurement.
{"formula": "ZnBeSi2N4", "space_group": "I-4", "property": "point defect", "of": {"defect": "Si on Be's site"}, "method": {"name": "HSE06 supercell at one k-point, with the atoms held where r²SCAN left them after a search in PBEsol, and corrected for its size", "program": "VASP 6.6.1, with our DFT code for the band gap and the permittivities, and pydefect 0.10.1 for the correction"}, "notes": ["Charges from +2 to 0 were calculated, in a supercell of 96 atoms whose images lie 9.9 Å apart. There, at one mean-value k-point, away from Γ, VASP relaxed ten defect structures with PBEsol, and then, with r²SCAN, the best at each charge that the defect held. A relaxation stops, often at its first step in the second functional, once it is predicted to gain under 4 meV more in the first or 8 meV in the second, and that gain is counted. One that runs out of steps may have up to 50 meV left. The size correction (after Kumagai and Oba) uses a static permittivity of 8.7 to 9.1 by axis.", "Only the nearest neighbours are listed, so longer bonds may be left out.", "The remaining notes are on the crystal's structure and ground state.", "The gap in r²SCAN is typically 20 to 30% too narrow, by our tests."], "caution": "Some of these results are doubtful; see the notes after them.", "values": {"host_band_gap_eV": 4.79, "stable_charges": null, "transition_levels": [{"charges": "+2/0", "above_valence_band_eV": null, "below_conduction_band_eV": null}]}, "structure": {"cell": {"a": 4.24, "c": 8.256}, "sites": [["Zn", "2a", 0, 0, 0], ["Be", "2c", 0, 0.5, 0.25], ["Si", "2b", 0, 0, 0.5], ["Si", "2d", 0, 0.5, 0.75], ["N", "8g", 0.219, 0.2311, 0.6336]], "relaxed_in": "r²SCAN", "starting_structure": "a calculated one from the Open Quantum Materials Database"}, "ground_state": {"method": "r²SCAN", "program": "our DFT code", "energy_above_hull_meV_per_atom": 51, "magnetic_order": "none"}, "notes_on_the_results": {"notes": ["VASP then ran HSE06 on two of the defect's structures and on the perfect cell, with the atoms held. Those are the states that were stable in r²SCAN or might become so, and the hybrid hasn't tested any other charge. The valence-band top is the perfect cell's highest level, moved by r²SCAN's step from its k-point to the true top, and the gap of 4.8 eV is HSE06's by our DFT code.", "As the Fermi level rises through the gap, the defect's charge seems to go from +2 to 0. (+2/0) isn't settled: at a charge of +1, the search for a trapped electron found only one that has at most a quarter of its orbital on any one atom, and whose depth this method can't give. Such a carrier can still be a small polaron that one atom shares with its neighbours. By r²SCAN or r²SCAN+rVV10, with the self-interaction taken out, most that we examined had over two thirds of their orbital on seven atoms. Whatever that state's energy, the charges +2 and 0 cross 4.27 eV above the valence-band top and 0.52 eV below the conduction-band bottom. The charge of 0 may not be stable at all, since the state at a charge of +1 may lie lower. No negative state was found to be stable in the gap.", "Counting from the valence-band top, the study from r²SCAN's energies, in the same gap, has (+2/0) unsettled at 4.33 eV.", "At a charge of +2, it has 4 N at 1.77 Å, where Be had 4 N at 1.82 Å. At a charge of 0, it has 4 N at 1.81 to 2.11 Å, where Be had 4 N at 1.82 Å, and lies 0.4 Å off the site.", "No run was made at a negative charge, since the search stops where PBEsol shows no level of the defect's own for more electrons, so such a state isn't ruled out.", "HSE06 often makes so wide a gap too narrow, by a few tenths of an eV or, in the widest, by over 2 eV, so levels may lie further from one edge or both than is given, and one just inside the true gap may be missed."], "on_the_method": {"known_error": "This sort of defect wasn't checked systematically, but donors' levels deeper than 0.1 eV were 0.3 eV from measured ones on average, and anion vacancies' 0.5 eV."}}, "run_times": {"this_property": ["Our DFT code, r²SCAN single point (8 atoms, 128 k-points): 6 s on 4 vCPUs (Intel Xeon Platinum 8259CL).", "Our DFT code, HSE06 single point with band energies (8 atoms, 75 k-points, bands at 3 k-points): 19 s on 16 vCPUs (AMD EPYC).", "Our DFT code, r²SCAN single point with band energies (8 atoms, 245 k-points, bands at 4 k-points): 7 s on 4 vCPUs (AMD EPYC).", "Our DFT code, r²SCAN DFPT Γ-point phonons, permittivity and Born charges with their ground state (8 atoms, 128 k-points, further k-points of its own for the field's response): 12 s on 16 vCPUs (AMD EPYC).", "pydefect, finite-size charge corrections, 15 runs: 2 to 5 s each on 4 vCPUs, summing to 49 s.", "Its runs, timed or not, include those on the perfect crystal, and the semilocal search for the defect's structures."]}}